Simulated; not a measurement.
{"formula": "Mg2MnSc2S6", "space_group": "C2/m", "property": "lattice thermal conductivity", "of": {"temperature_K": 300}, "method": {"name": "the phonons' Boltzmann equation with three-phonon, four-phonon and isotope scattering but none by spins, and wave-like tunnelling between branches, on forces from r²SCAN", "program": "The DFT code, phono3py 4.13 and FourPhonon 1.3, with our own scripts for the force constants", "known_error": "In our test of r²SCAN near 300 K on 44 crystals that are bonded in three dimensions, it lay typically 13% above single crystals' measured values and 50% above polycrystals', and one in ten was off by a factor of 2. None of those was a metal or a magnet, or held hydrogen."}, "notes": ["The crystal is taken as perfectly ordered, and any mixing of its elements on one kind of site, as in a solid solution, would usually lower the conductivity, and greatly if their masses differ widely.", "The conductivity is a mean over directions, for the perfect lattice as it is at 0 K, whether or not that survives to this temperature.", "The force constants were fitted to the forces in 64 randomly displaced supercells, with Born charges found by perturbation theory with PBEsol+U, on the crystal as relaxed in that, with a U of 3.9 eV on Mn.", "The strongest bonds set the cubic forces' share, which says little of a loosely held atom.", "The carriers' medians are weighted by the heat that each mode carries, and that of the free path needn't be the product of the other two. These medians follow whichever modes still carry the heat, so more scattering can raise them.", "Branches are counted from the lowest at each wavevector.", "The phonons' mesh has 810 wavevectors, and a listed mode's share of the heat is that of all its equivalent wavevectors together. The modes nearest Γ also stand for the longer waves that the mesh misses, so their shares, and those of the lowest frequencies, depend on the mesh.", "Tunnelling between branches is in the conductivity, and is left out of the shares of the heat and of the medians.", "An element's sites are numbered in the order in which the structure lists them.", "The heat capacity and the diffusivity too are the vibrations' alone.", "Wavevectors q are in the reciprocal axes of the conventional cell.", "The remaining notes are on the crystal's structure and ground state.", "r²SCAN can choose the wrong magnetic order, or give one to a crystal that really has none."], "caution": "The crystal's structure or ground state is in some doubt; see the notes after the results.", "values": {"conductivity_W_per_m_K": 2.8, "conductivity_by_axis_W_per_m_K": {"a": 3.5, "b": 2.3, "c": 2.9}, "principal_conductivities_W_per_m_K": [2.3, 2.6, 3.6], "isotopically_pure_conductivity_W_per_m_K": 2.8, "conductivity_in_100_nm_grains_W_per_m_K": 2.1, "conductivity_by_axis_within_one_100_nm_grain_W_per_m_K": {"a": 2.5, "b": 1.9, "c": 2.0}, "frequency_below_which_heat_is_carried_in_100_nm_grains_cm-1": {"50%": 78, "90%": 286}, "percent_of_heat_by_the_lowest_three_branches_in_100_nm_grains": 57, "lattice_thermal_diffusivity_mm2_per_s": 1.5, "isochoric_heat_capacity_MJ_per_m3_K": 1.94, "heat_carriers": {"median_free_path_nm": 25, "median_speed_km_per_s": 3.4, "median_lifetime_ps": 6.3, "percent_of_heat_capacity_that_carries_half_the_heat": 0.57}, "frequency_below_which_heat_is_carried_cm-1": {"50%": 59, "90%": 251}, "percent_of_heat_by_frequency_cm-1": {"0 to 50": 41, "50 to 100": 28, "100 to 150": 9, "150 to 200": 6, "200 to 250": 5, "250 to 300": 4, "300 to 350": 5, "over 350": 1}, "percent_of_heat_by_branch": {"1": 25, "2": 25, "3": 20, "4": 1, "5": 2, "6": 2, "7 to 33": 25}, "modes_that_carry_the_most_heat": [{"branch": 2, "at": "q = (1/9, 0, −1/9)", "equivalent_wavevectors": 2, "frequency_cm-1": 27, "speed_km_per_s": 3.7, "lifetime_ps": 120, "percent_of_heat": 5.7}, {"branch": 3, "at": "q = (1/9, 0, 0)", "equivalent_wavevectors": 2, "frequency_cm-1": 41, "speed_km_per_s": 6.5, "lifetime_ps": 29, "percent_of_heat": 4.3}, {"branch": 1, "at": "q = (1/9, 0, −1/9)", "equivalent_wavevectors": 2, "frequency_cm-1": 26, "speed_km_per_s": 3.5, "lifetime_ps": 92, "percent_of_heat": 4.2}, {"branch": 3, "at": "q = (0, 0, 1/9)", "equivalent_wavevectors": 2, "frequency_cm-1": 40, "speed_km_per_s": 6.3, "lifetime_ps": 28, "percent_of_heat": 3.9}, {"branch": 2, "at": "q = (1/9, 0, 1/9)", "equivalent_wavevectors": 2, "frequency_cm-1": 38, "speed_km_per_s": 3.7, "lifetime_ps": 58, "percent_of_heat": 2.2}, {"branch": 3, "at": "q = (0, 1/5, 0)", "equivalent_wavevectors": 2, "frequency_cm-1": 37, "speed_km_per_s": 6.1, "lifetime_ps": 14, "percent_of_heat": 1.9}, {"branch": 1, "at": "q = (0, 1/5, 1/9)", "equivalent_wavevectors": 4, "frequency_cm-1": 32, "speed_km_per_s": 3.6, "lifetime_ps": 23, "percent_of_heat": 1.8}, {"branch": 3, "at": "q = (1/9, 1/5, −1/9)", "equivalent_wavevectors": 4, "frequency_cm-1": 59, "speed_km_per_s": 6.1, "lifetime_ps": 8.0, "percent_of_heat": 1.8}], "heat_capacity_weighted_anharmonic_linewidth_percent_of_frequency": 3.2, "cubic_forces_at_classical_thermal_displacements_percent_of_harmonic": 19, "four_phonon_percent_of_heat_carrying_phonons_scattering": 12, "tunnelling_percent_of_conductivity": 13}, "structure": {"cell": {"a": 6.343, "b": 11.169, "c": 6.373, "beta": 108.97}, "sites": [["Mg", "4g", 0, 0.1665, 0], ["Mn", "2c", 0, 0, 0.5], ["Sc", "4h", 0, 0.3358, 0.5], ["S", "4i", 0.2423, 0, 0.2586], ["S", "8j", 0.2454, 0.1741, 0.7448]], "relaxed_in": "r²SCAN", "starting_structure": "a calculated one from the Alexandria database"}, "ground_state": {"method": "r²SCAN", "program": "dft", "energy_above_hull_meV_per_atom": 30, "magnetic_order": "antiferromagnetic"}, "notes_on_the_results": {"notes": ["The direction of the lowest principal value lies along b.", "The forces are those of the antiferromagnetic state that was calculated, at 0 K. Its spins then have less symmetry than the crystal, so the fit averages the force constants over their domains, and misses the harmonic forces by 0.6%. Heat that the spins carry is left out, and so is their scattering of phonons. That scattering would lower the lattice's part, above all where the spins are disordered. In our test at 300 K, MnF₂, MnO and MnTe, and NiO and Fe₂O₃ with a U, came out at 0.7 to 1.4 times their measured conductivities, but Cr₂O₃ at 3.4 times.", "The conductivity would be 13% higher without four-phonon scattering, and unchanged in the relaxation-time approximation.", "Our own correction for the longest sound waves, which phono3py's mesh samples poorly, gives 13% of the conductivity.", "The grains' walls are taken to scatter every phonon. The conductivity in grains includes 0.37 W/(m K) of tunnelling, which was calculated again with the walls' scattering added to the modes' widths. The values by axis within one grain include tunnelling.", "Tunnelling isn't calculated again for the mean values without four-phonon scattering and with one isotope of each element, but is held at 0.37 W/(m K).", "By the fitted force constants, the lowest optical mode at Γ is 93 cm⁻¹, with 80% of its kinetic energy on Mn and 12% on Sc; and the lowest mode of the waves that double the cell, at q = (0, 0, 1/2), is 73 cm⁻¹, moving the atoms mostly along a, with 52% of its kinetic energy on Mn, 29% on S (18% on S2 and 11% on S1) and 19% on Sc. A mode can be low because its atoms are heavy, so these shares needn't show which atom is held most loosely.", "A separate calculation of its harmonic spectrum, by frozen waves, found no imaginary mode at its own wavevectors.", "The remaining notes are on the crystal's structure and ground state.", "Without a U, the gap in r²SCAN of a compound with moments on an open d shell can be several times too narrow."]}, "run_times": {"this_property": ["Drawing of randomly displaced supercells: 2 s on 4 vCPUs (AMD EPYC).", "r²SCAN single point, 68 runs (spin-polarised): from 18 s (66 atoms, 6 k-points) to 1.7 min (110 atoms, 12 k-points) on 16 vCPUs (AMD EPYC), summing to 47 min.", "PBEsol+U single point (22 atoms, 24 k-points, spin-polarised): 14 s on 4 vCPUs (AMD EPYC).", "PBEsol+U single point (22 atoms, 108 k-points, spin-polarised): 15 s on 16 vCPUs (AMD EPYC).", "PBEsol+U relaxation (22 atoms, 24 k-points, spin-polarised, 5 steps): 13 s on 16 vCPUs (AMD EPYC).", "PBEsol+U single point with band energies, 2 runs (22 atoms, 108 k-points, spin-polarised): 26 s (bands at 46 k-points) and 50 s (bands at 108 k-points) on 16 vCPUs (AMD EPYC).", "PBEsol+U DFPT permittivity and Born charges with their ground state (22 atoms, 50 k-points, further k-points of its own for the field's response, spin-polarised): 92 s on 16 vCPUs (AMD EPYC).", "phono3py and FourPhonon, phonon Boltzmann transport with three-phonon scattering and randomly sampled four-phonon processes, after a fit of force constants to given forces (11 atoms, 810 three-phonon q-points): 6.2 min on 16 vCPUs (AMD EPYC).", "Together these used 15 vCPU-hours."]}}